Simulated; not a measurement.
{"formula": "CuScOS", "space_group": "P222_1", "property": "Bader charges", "method": {"name": "r²SCAN, with Bader's analysis of the density", "program": "our DFT code", "known_error": "In our tests on over 100 crystals, our DFT code's and VASP's mean charges of an element differed by 0.01 e in the median, and by about 0.3 e at most, in perchlorates, where our DFT code's match a calculation with all the electrons."}, "notes": ["Sites are numbered by element in the order of the structure's list, and are given only where an element's atoms differ by 0.05 e or more.", "A Bader charge is not an oxidation state: in a salt it's usually smaller, and in an alloy it also counts how the atoms share the space.", "Our own script averages the atoms' charges, and gives any maximum of the density on a bond between two like atoms of a non-metal or metalloid to those atoms.", "The remaining notes are on the crystal's structure and ground state.", "r²SCAN puts Cu's and Ag's filled d levels too high, so such a compound's gap is typically 0.6 to 1.1 eV too narrow, and can close."], "values": {"mean_charges_e": {"Cu": 0.36, "Sc": 2.03, "O": -1.36, "S": -1.02}, "charges_of_unlike_sites_e": {"Cu1": 0.42, "Cu2": 0.29}, "mean_basin_volumes_Å3": {"Cu": 20.5, "Sc": 9.5, "O": 13.2, "S": 26.6}}, "structure": {"cell": {"a": 5.293, "b": 9.958, "c": 5.292}, "sites": [["Cu", "2a", 0.277, 0, 0], ["Cu", "2c", 0, 0.1954, 0.25], ["Sc", "2c", 0, 0.5963, 0.25], ["Sc", "2d", 0.5, 0.4037, 0.25], ["O", "2b", 0.2481, 0.5, 0], ["O", "2b", 0.7488, 0.5, 0], ["S", "4e", 0.2822, 0.2129, 0.9685]], "relaxed_in": "r²SCAN", "starting_structure": "a calculated one from the Open Quantum Materials Database"}, "ground_state": {"method": "r²SCAN", "program": "our DFT code", "energy_above_hull_meV_per_atom": 123, "magnetic_order": "none"}, "notes_on_the_results": {"notes": ["The remaining notes are on the crystal's structure and ground state.", "The crystal's relaxation began in space group P2_1 with 16 atoms in the primitive cell, and ended within 0.03 Å of the higher symmetry of space group P222_1."]}, "run_times": {"this_property": ["Our DFT code, r²SCAN single point with Bader charges (16 atoms, 144 k-points): 18 s on 16 vCPUs (AMD EPYC)."]}}